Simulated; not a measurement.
{"material": "Sc₃RuC₄ on Si(111)", "family": "metallic compounds on silicon and germanium", "design": {"semiconductor": "Si", "face": "(111)", "contact": "Sc3RuC4"}, "name": "Sc₃RuC₄ on Si(111)", "semiconductor": "Si", "semiconductor_face": "(111)", "contact": "Sc3RuC4", "contact_structure": "relaxed from COD 4302610", "contact_space_group": "Immm", "spin": "none, so any magnetic order is left out", "terminating_element": null, "segregated_element": null, "method": "Periodic cells of alternating semiconductor and contact, each with two interfaces and its own orientation of the contact, which takes the strain. The learned potential PET-MAD chose each cell's endings and arrangement. Our DFT code then relaxed all but the semiconductor's middle in r²SCAN (PAW, 480 eV). A barrier joins r²SCAN's Fermi level to the bulk's HSE06 band edges through the electrostatic potential in that middle, with spin–orbit coupling in the valence edge. It and the interface energy are means of the cell's two interfaces. The interface energy is against the bulk semiconductor and the strained contact, whose strain energy is the learned potential's, at the chemical potentials given, which are in the middle of any range that is left free, and against the pure element for any added atoms. That with no reservoir has each cell at the potentials that favour it least, of those that the two crystals allow. A relaxation has settled once its forces are under 0.12 eV/Å and the next step promises under 0.03 eV, or once they are under 0.35 eV/Å and two steps have gained under 0.03 eV.", "check_against_measurements": {"summary": "This method failed its comparison with measurements on such contacts. Against published barriers of 12 compound contacts on Si and Ge, half of them sputtered nitrides and most with one reading, it was 0.30 eV off (root mean square). The difference between two contacts was 0.36 eV off, which is worse than the 0.26 eV of predicting none, and had the right sign in only 7 of 18 pairs that differ by 0.2 eV or more. Three of the nitrides, including the worst miss, had an amorphous layer at the interface, which the calculation lacks, but it fails without them too. SiGe and interface energies are unchecked. So these values are this method's, and aren't known to be a real contact's.", "properties": {}}, "notes": ["every interface is clean and at 0 K; the search lets the outer 3 to 4 Å of each crystal mix, which for a reactive metal can take up most or all of the contact, as that may be only 11 Å thick", "the search is short and can miss the lowest arrangement, and the barriers have no image lowering or band bending", "the k-mesh is shifted to leave out the zone's centre, so states at a band's very edge aren't sampled; a negative barrier means that the Fermi level lies in the band, and its size is rough", "VASP supplied the band edges' small steps from the k-mesh to the true extrema, and the spin–orbit shift"], "electron_barrier_eV": 0.54, "hole_barrier_eV": 0.58, "hse06_band_gap_eV": 1.12, "interface_energy_J_per_m2": 0.36, "interface_energy_with_no_reservoir_J_per_m2": 1.52, "values_are": "means over the cells", "cells_without_a_result": 0, "barrier_standard_error_eV": 0.1, "barrier_standard_error_is": "from the 0.14 eV by which such a contact's cells usually scatter", "chemical_potentials_against_the_elements_eV": {"Si": 0.0, "Sc": -0.59, "Ru": -1.76, "C": -0.44}, "cells": [{"contact_face": "(001)", "contact_strains_percent": [0.6, -0.2], "area_angstrom2": 89.7, "formula": "C48Ru12Sc48Si96", "electron_barrier_eV": 0.58, "hole_barrier_eV": 0.54, "interface_energy_J_per_m2": 0.14, "k_mesh": [4, 2, 1], "largest_force_eV_per_angstrom": 0.104, "relaxation_settled": true, "thickest_mixed_layer_angstrom": 0.0, "contact_atoms": 108, "contact_atoms_over_3.6_angstrom_from_the_semiconductors": 84, "structure_from_the_learned_potential": {"lattice_angstrom": [[0.0, 6.662, 0.0], [-13.463, -3.331, 0.0], [0.28, -1.378, 36.722]], "species": ["C", "C", "C", "C", "C", "C", "C", "C", "C", "C", "C", "C", "Sc", "Sc", "Sc", "Sc", "Sc", "Sc", "Sc", "Sc", "Sc", "Sc", "Sc", "Sc", "Si", "Si", "Si", "Si", "Si", "Si", "Si", "Si", "Si", "Si", "Si", "Si", "Si", "Si", "Si", "Si", "Si", "Si", "Si", "Si", "Si", "Si", "Si", "Si", "Si", "Si", "Si", "Si", "Si", "Si", "Si", "Si", "Si", "Si", "Si", "Si", "Si", "Si", "Si", "Si", "Si", "Si", "Si", "Si", "Si", "Si", "Si", "Si", "Si", "Si", "Si", "Si", "Si", "Si", "Si", "Si", "Si", "Si", "Si", "Si", "Si", "Si", "Si", "Si", "Si", "Si", "Si", "Si", "Si", "Si", "Si", "Si", "Si", "Si", "Si", "Si", "Si", "Si", "Si", "Si", "Si", "Si", "Si", "Si", "Si", "Si", "Si", "Si", "Si", "Si", "Si", "Si", "Si", "Si", "Si", "Si", "Sc", "Sc", "Sc", "Sc", "Sc", "Sc", "Sc", "Sc", "Sc", "Sc", "Sc", "Sc", "C", "C", "C", "C", "C", "C", "C", "C", "C", "C", "C", "C", "Ru", "Ru", "Ru", "Ru", "Ru", "Ru", "Sc", "Sc", "Sc", "Sc", "Sc", "Sc", "C", "C", "C", "C", "C", "C", "C", "C", "C", "C", "C", "C", "Sc", "Sc", "Sc", "Sc", "Sc", "Sc", "Sc", "Sc", "Sc", "Sc", "Sc", "Sc", "C", "C", "C", "C", "C", "C", "C", "C", "C", "C", "C", "C", "Ru", "Ru", "Ru", "Ru", "Ru", "Ru", "Sc", "Sc", "Sc", "Sc", "Sc", "Sc"], "cartesian_positions_angstrom": [[-0.074, 1.521, -13.644], [-12.07, 1.528, -13.65], [-9.04, 1.5, -13.651], [-7.58, -1.827, -13.636], [-0.02, 4.805, -13.627], [-7.629, 1.553, -13.625], [-3.103, 1.498, -13.603], [-12.123, -1.849, -13.627], [-8.99, -1.782, -13.624], [-4.549, 4.865, -13.597], [-4.512, 1.494, -13.592], [-3.146, 4.861, -13.586], [-10.569, -0.177, -13.082], [-10.537, 3.212, -13.081], [-6.05, 3.169, -13.047], [-1.566, -0.186, -13.047], [-1.603, 3.205, -13.04], [-6.088, -0.118, -13.035], [-12.947, -1.864, -11.364], [-12.611, 1.484, -11.365], [-8.493, 1.532, -11.36], [-8.174, -1.785, -11.335], [-3.684, 1.438, -11.265], [-3.996, 4.91, -11.208], [-10.479, 3.542, -10.474], [-10.656, -0.516, -10.469], [-6.056, 2.807, -10.448], [-1.586, 3.561, -10.443], [-1.381, 6.151, -10.436], [-6.266, 0.178, -10.425], [-3.852, 0.01, -8.5], [-7.548, -0.02, -8.346], [-0.137, 6.6, -8.347], [-9.686, 3.3, -8.269], [-11.439, -0.059, -8.276], [-5.777, 3.286, -8.191], [-1.899, 3.282, -8.167], [-9.532, 1.075, -7.489], [-3.84, 4.481, -7.499], [-7.715, 4.431, -7.49], [-11.617, -2.271, -7.46], [-13.413, 1.074, -7.469], [-1.99, 1.044, -7.44], [-5.684, 1.068, -7.405], [-7.693, 4.442, -5.104], [-3.846, 4.442, -5.104], [-5.77, 1.11, -5.104], [0.0, 4.442, -5.104], [-1.923, 1.11, -5.104], [-9.616, 1.11, -5.104], [-11.539, -2.221, -5.104], [-5.77, -1.11, -4.318], [-1.923, 5.552, -4.318], [-3.846, 2.221, -4.318], [-11.539, 2.221, -4.318], [0.0, 2.221, -4.318], [-7.693, 2.221, -4.318], [-9.616, -1.11, -4.318], [-5.77, -1.11, -1.963], [-1.923, 5.552, -1.963], [-3.846, 2.221, -1.963], [-11.539, 2.221, -1.963], [0.0, 2.221, -1.963], [-7.693, 2.221, -1.963], [-9.616, -1.11, -1.963], [-3.846, 0.0, -1.178], [0.0, 6.662, -1.178], [-1.923, 3.331, -1.178], [-9.616, 3.331, -1.178], [-11.539, 0.0, -1.178], [-5.77, 3.331, -1.178], [-7.693, 0.0, -1.178], [-3.846, 0.0, 1.178], [0.0, 6.662, 1.178], [-1.923, 3.331, 1.178], [-9.616, 3.331, 1.178], [-11.539, 0.0, 1.178], [-5.77, 3.331, 1.178], [-7.693, 0.0, 1.178], [-1.923, 1.11, 1.963], [-11.539, -2.221, 1.963], [0.0, 4.442, 1.963], [-7.693, 4.442, 1.963], [-9.616, 1.11, 1.963], [-3.846, 4.442, 1.963], [-5.77, 1.11, 1.963], [-1.923, 1.11, 4.318], [-11.539, -2.221, 4.318], [0.0, 4.442, 4.318], [-7.693, 4.442, 4.318], [-9.616, 1.11, 4.318], [-3.846, 4.442, 4.318], [-5.77, 1.11, 4.318], [0.0, 2.221, 5.104], [-9.616, -1.11, 5.104], [-11.539, 2.221, 5.104], [-5.77, -1.11, 5.104], [-7.693, 2.221, 5.104], [-1.923, 5.552, 5.104], [-3.846, 2.221, 5.104], [-3.936, 2.268, 7.404], [-7.624, 2.288, 7.44], [-9.662, -1.074, 7.468], [-11.46, 2.27, 7.46], [-1.903, 5.565, 7.489], [-5.778, -1.15, 7.499], [-0.086, 2.254, 7.491], [-7.716, 0.052, 8.169], [-3.841, 0.047, 8.187], [-11.638, 0.055, 8.27], [-13.393, -3.304, 8.272], [-9.479, 3.393, 8.342], [-2.068, 3.352, 8.339], [-5.767, 3.322, 8.502], [-3.34, 3.124, 10.421], [-8.234, 3.832, 10.427], [-3.55, 0.523, 10.441], [-8.029, -0.249, 10.443], [-12.42, 0.503, 10.46], [-12.592, 3.105, 10.474], [-5.625, 5.069, 11.202], [-5.939, 1.879, 11.248], [-1.443, 5.104, 11.32], [-1.119, 1.788, 11.353], [-10.472, -1.499, 11.355], [-10.132, 1.85, 11.357], [-3.524, 3.438, 13.028], [-8.01, 0.117, 13.036], [-8.047, 3.504, 13.037], [-3.562, 0.15, 13.039], [-12.505, 0.164, 13.074], [-12.539, 3.439, 13.076], [-6.466, -1.55, 13.579], [-5.103, 1.818, 13.583], [-5.064, 5.114, 13.591], [-0.624, 5.096, 13.616], [-6.509, 1.82, 13.597], [-10.952, 1.832, 13.621], [-9.596, -1.491, 13.619], [-1.984, 1.761, 13.622], [-2.031, 5.141, 13.631], [-0.574, 1.815, 13.645], [-11.006, -1.542, 13.647], [-9.539, 1.794, 13.637], [-8.023, 1.804, 15.263], [-12.516, 1.802, 15.288], [-3.543, 5.134, 15.264], [-8.025, -1.52, 15.266], [-12.517, -1.526, 15.287], [-3.542, 1.798, 15.268], [-10.268, 3.473, 15.282], [-1.304, 0.13, 15.285], [-5.784, 0.137, 15.261], [-10.268, 0.143, 15.282], [-1.304, 3.463, 15.284], [-5.783, 3.468, 15.259], [-6.498, 1.801, 16.854], [-10.989, 1.803, 16.866], [-2.019, 5.128, 16.866], [-6.502, -1.529, 16.855], [-10.986, -1.529, 16.866], [-2.022, 1.795, 16.867], [-9.558, 1.805, 16.862], [-0.589, 5.129, 16.871], [-5.074, 5.133, 16.856], [-9.555, -1.525, 16.864], [-0.592, 1.799, 16.87], [-5.07, 1.801, 16.857], [-8.026, 3.47, 17.612], [-12.52, 3.469, 17.623], [-3.546, 0.135, 17.62], [-8.025, 0.141, 17.614], [-12.522, 0.136, 17.623], [-3.546, 3.467, 17.619], [-10.273, 1.806, 19.09], [-1.306, 5.136, 19.101], [-5.786, 5.138, 19.094], [-10.272, -1.523, 19.091], [-1.306, 1.803, 19.1], [-5.786, 1.809, 19.093], [-8.744, 3.471, 19.847], [-13.238, -3.198, 19.855], [-4.263, 0.137, 19.86], [-8.742, 0.139, 19.847], [-13.24, 0.132, 19.853], [-4.26, 3.467, 19.861], [-11.808, 3.467, 19.851], [-2.837, 0.139, 19.863], [-7.313, 0.144, 19.85], [-11.811, 0.137, 19.852], [-2.833, 3.468, 19.862], [-7.315, 3.474, 19.851], [-10.272, 3.472, 21.427], [-1.304, 0.144, 21.452], [-5.784, 0.147, 21.447], [-10.272, 0.143, 21.429], [-1.301, 3.464, 21.448], [-5.783, 3.475, 21.451], [-12.523, -1.533, 21.446], [-3.546, 1.804, 21.466], [-8.025, 1.81, 21.444], [-12.524, 1.799, 21.445], [-3.545, 5.135, 21.469], [-8.026, -1.521, 21.444]]}, "structure_relaxed_in_r2scan": {"lattice_angstrom": [[0.0, 6.662, 0.0], [-13.463, -3.331, 0.0], [0.284, -1.383, 36.662]], "species": ["C", "C", "C", "C", "C", "C", "C", "C", "C", "C", "C", "C", "Sc", "Sc", "Sc", "Sc", "Sc", "Sc", "Sc", "Sc", "Sc", "Sc", "Sc", "Sc", "Si", "Si", "Si", "Si", "Si", "Si", "Si", "Si", "Si", "Si", "Si", "Si", "Si", "Si", "Si", "Si", "Si", "Si", "Si", "Si", "Si", "Si", "Si", "Si", "Si", "Si", "Si", "Si", "Si", "Si", "Si", "Si", "Si", "Si", "Si", "Si", "Si", "Si", "Si", "Si", "Si", "Si", "Si", "Si", "Si", "Si", "Si", "Si", "Si", "Si", "Si", "Si", "Si", "Si", "Si", "Si", "Si", "Si", "Si", "Si", "Si", "Si", "Si", "Si", "Si", "Si", "Si", "Si", "Si", "Si", "Si", "Si", "Si", "Si", "Si", "Si", "Si", "Si", "Si", "Si", "Si", "Si", "Si", "Si", "Si", "Si", "Si", "Si", "Si", "Si", "Si", "Si", "Si", "Si", "Si", "Si", "Sc", "Sc", "Sc", "Sc", "Sc", "Sc", "Sc", "Sc", "Sc", "Sc", "Sc", "Sc", "C", "C", "C", "C", "C", "C", "C", "C", "C", "C", "C", "C", "Ru", "Ru", "Ru", "Ru", "Ru", "Ru", "Sc", "Sc", "Sc", "Sc", "Sc", "Sc", "C", "C", "C", "C", "C", "C", "C", "C", "C", "C", "C", "C", "Sc", "Sc", "Sc", "Sc", "Sc", "Sc", "Sc", "Sc", "Sc", "Sc", "Sc", "Sc", "C", "C", "C", "C", "C", "C", "C", "C", "C", "C", "C", "C", "Ru", "Ru", "Ru", "Ru", "Ru", "Ru", "Sc", "Sc", "Sc", "Sc", "Sc", "Sc"], "cartesian_positions_angstrom": [[-0.072, 1.527, -13.643], [-12.076, 1.516, -13.658], [-9.038, 1.522, -13.657], [-7.586, -1.821, -13.632], [-0.023, 4.822, -13.621], [-7.629, 1.547, -13.625], [-3.11, 1.509, -13.616], [-12.125, -1.837, -13.621], [-8.992, -1.784, -13.613], [-4.547, 4.854, -13.601], [-4.511, 1.53, -13.594], [-3.15, 4.851, -13.584], [-10.564, -0.168, -13.088], [-10.545, 3.206, -13.089], [-6.06, 3.175, -13.052], [-1.588, -0.173, -13.048], [-1.602, 3.2, -13.056], [-6.069, -0.123, -13.04], [-12.958, -1.856, -11.394], [-12.598, 1.5, -11.402], [-8.496, 1.526, -11.4], [-8.159, -1.769, -11.36], [-3.704, 1.449, -11.298], [-3.99, 4.926, -11.241], [-10.468, 3.583, -10.474], [-10.668, -0.532, -10.467], [-6.09, 2.787, -10.444], [-1.565, 3.6, -10.446], [-1.384, 6.139, -10.442], [-6.258, 0.216, -10.448], [-3.854, 0.002, -8.467], [-7.557, -0.016, -8.345], [-0.139, 6.603, -8.329], [-9.698, 3.305, -8.254], [-11.439, -0.063, -8.262], [-5.79, 3.269, -8.178], [-1.896, 3.281, -8.164], [-9.536, 1.074, -7.49], [-3.846, 4.466, -7.499], [-7.717, 4.429, -7.491], [-11.623, -2.273, -7.461], [-13.417, 1.071, -7.47], [-1.997, 1.044, -7.436], [-5.69, 1.051, -7.404], [-7.693, 4.442, -5.104], [-3.846, 4.442, -5.104], [-5.77, 1.11, -5.104], [0.0, 4.442, -5.104], [-1.923, 1.11, -5.104], [-9.616, 1.11, -5.104], [-11.539, -2.221, -5.104], [-5.77, -1.11, -4.318], [-1.923, 5.552, -4.318], [-3.846, 2.221, -4.318], [-11.539, 2.221, -4.318], [0.0, 2.221, -4.318], [-7.693, 2.221, -4.318], [-9.616, -1.11, -4.318], [-5.77, -1.11, -1.963], [-1.923, 5.552, -1.963], [-3.846, 2.221, -1.963], [-11.539, 2.221, -1.963], [0.0, 2.221, -1.963], [-7.693, 2.221, -1.963], [-9.616, -1.11, -1.963], [-3.846, 0.0, -1.178], [0.0, 6.662, -1.178], [-1.923, 3.331, -1.178], [-9.616, 3.331, -1.178], [-11.539, 0.0, -1.178], [-5.77, 3.331, -1.178], [-7.693, 0.0, -1.178], [-3.846, 0.0, 1.178], [0.0, 6.662, 1.178], [-1.923, 3.331, 1.178], [-9.616, 3.331, 1.178], [-11.539, 0.0, 1.178], [-5.77, 3.331, 1.178], [-7.693, 0.0, 1.178], [-1.923, 1.11, 1.963], [-11.539, -2.221, 1.963], [0.0, 4.442, 1.963], [-7.693, 4.442, 1.963], [-9.616, 1.11, 1.963], [-3.846, 4.442, 1.963], [-5.77, 1.11, 1.963], [-1.923, 1.11, 4.318], [-11.539, -2.221, 4.318], [0.0, 4.442, 4.318], [-7.693, 4.442, 4.318], [-9.616, 1.11, 4.318], [-3.846, 4.442, 4.318], [-5.77, 1.11, 4.318], [0.0, 2.221, 5.104], [-9.616, -1.11, 5.104], [-11.539, 2.221, 5.104], [-5.77, -1.11, 5.104], [-7.693, 2.221, 5.104], [-1.923, 5.552, 5.104], [-3.846, 2.221, 5.104], [-3.927, 2.276, 7.406], [-7.621, 2.284, 7.439], [-9.662, -1.074, 7.472], [-11.456, 2.267, 7.462], [-1.901, 5.563, 7.493], [-5.772, -1.138, 7.5], [-0.082, 2.25, 7.492], [-7.72, 0.046, 8.171], [-3.829, 0.058, 8.183], [-11.642, 0.057, 8.266], [-13.381, -3.311, 8.26], [-9.48, 3.387, 8.334], [-2.061, 3.344, 8.347], [-5.764, 3.325, 8.47], [-3.353, 3.102, 10.456], [-8.231, 3.843, 10.452], [-3.527, 0.533, 10.452], [-8.052, -0.277, 10.454], [-12.409, 0.521, 10.476], [-12.611, 3.071, 10.483], [-5.626, 5.057, 11.249], [-5.914, 1.873, 11.305], [-1.453, 5.088, 11.372], [-1.114, 1.794, 11.408], [-10.48, -1.512, 11.412], [-10.118, 1.845, 11.402], [-3.545, 3.442, 13.052], [-8.012, 0.118, 13.068], [-8.025, 3.492, 13.06], [-3.556, 0.144, 13.064], [-12.512, 0.156, 13.101], [-12.531, 3.444, 13.101], [-6.465, -1.527, 13.597], [-5.104, 1.793, 13.608], [-5.068, 5.128, 13.615], [-0.624, 5.103, 13.627], [-6.505, 1.81, 13.629], [-10.952, 1.826, 13.634], [-9.591, -1.5, 13.636], [-1.985, 1.773, 13.638], [-2.029, 5.143, 13.647], [-0.576, 1.799, 13.671], [-11.0, -1.528, 13.672], [-9.543, 1.794, 13.657], [-8.027, 1.807, 15.259], [-12.52, 1.792, 15.265], [-3.548, 5.13, 15.255], [-8.027, -1.526, 15.252], [-12.52, -1.525, 15.279], [-3.547, 1.791, 15.253], [-10.267, 3.473, 15.267], [-1.303, 0.129, 15.273], [-5.786, 0.135, 15.268], [-10.269, 0.142, 15.272], [-1.315, 3.461, 15.267], [-5.785, 3.468, 15.261], [-6.5, 1.809, 16.85], [-10.992, 1.81, 16.852], [-2.019, 5.137, 16.853], [-6.506, -1.526, 16.847], [-10.986, -1.524, 16.856], [-2.024, 1.802, 16.852], [-9.557, 1.798, 16.852], [-0.583, 5.124, 16.851], [-5.072, 5.127, 16.85], [-9.55, -1.528, 16.851], [-0.59, 1.797, 16.858], [-5.066, 1.799, 16.847], [-8.027, 3.467, 17.595], [-12.518, 3.468, 17.596], [-3.547, 0.133, 17.595], [-8.025, 0.14, 17.592], [-12.524, 0.133, 17.597], [-3.546, 3.467, 17.596], [-10.276, 1.8, 19.085], [-1.304, 5.131, 19.086], [-5.785, 5.132, 19.086], [-10.27, -1.528, 19.084], [-1.306, 1.797, 19.089], [-5.784, 1.803, 19.086], [-8.747, 3.477, 19.83], [-13.236, -3.191, 19.828], [-4.264, 0.14, 19.834], [-8.74, 0.141, 19.823], [-13.243, 0.135, 19.831], [-4.259, 3.474, 19.832], [-11.801, 3.46, 19.829], [-2.831, 0.13, 19.831], [-7.306, 0.137, 19.829], [-11.808, 0.132, 19.825], [-2.824, 3.464, 19.834], [-7.312, 3.464, 19.828], [-10.275, 3.473, 21.413], [-1.305, 0.124, 21.419], [-5.785, 0.149, 21.426], [-10.274, 0.128, 21.399], [-1.304, 3.465, 21.428], [-5.784, 3.461, 21.423], [-12.525, -1.536, 21.407], [-3.544, 1.802, 21.412], [-8.03, 1.808, 21.406], [-12.526, 1.795, 21.412], [-3.549, 5.132, 21.418], [-8.016, -1.524, 21.412]]}}, {"contact_face": "(013)", "contact_strains_percent": [2.4, -3.7], "area_angstrom2": 89.7, "formula": "C50Ru12Sc47Si112", "electron_barrier_eV": 0.51, "hole_barrier_eV": 0.61, "interface_energy_J_per_m2": 0.59, "k_mesh": [4, 4, 1], "largest_force_eV_per_angstrom": 0.038, "relaxation_settled": true, "thickest_mixed_layer_angstrom": 0.0, "contact_atoms": 109, "contact_atoms_over_3.6_angstrom_from_the_semiconductors": 83, "structure_from_the_learned_potential": {"lattice_angstrom": [[-1.923, 9.993, 0.0], [-7.693, -6.662, 0.0], [-3.754, -2.134, 40.089]], "species": ["Sc", "Sc", "Sc", "Sc", "Sc", "Sc", "C", "C", "C", "C", "C", "C", "Ru", "Ru", "Ru", "C", "C", "C", "C", "C", "C", "Sc", "Sc", "Sc", "Sc", "Sc", "Sc", "Sc", "Sc", "Sc", "Sc", "Sc", "Si", "Si", "Si", "Si", "Si", "Si", "Si", "Si", "Si", "Si", "Si", "Si", "Si", "Si", "Si", "Si", "Si", "Si", "Si", "Si", "Si", "Si", "Si", "Si", "Si", "Si", "Si", "Si", "Si", "Si", "Si", "Si", "Si", "Si", "Si", "Si", "Si", "Si", "Si", "Si", "Si", "Si", "Si", "Si", "Si", "Si", "Si", "Si", "Si", "Si", "Si", "Si", "Si", "Si", "Si", "Si", "Si", "Si", "Si", "Si", "Si", "Si", "Si", "Si", "Si", "Si", "Si", "Si", "Si", "Si", "Si", "Si", "Si", "Si", "Si", "Si", "Si", "Si", "Si", "Si", "Si", "Si", "Si", "Si", "Si", "Si", "Si", "Si", "Si", "Si", "Si", "Si", "Si", "Si", "Si", "Si", "Si", "Si", "Si", "Si", "Si", "Si", "Si", "Si", "Si", "Si", "Si", "Si", "Si", "Si", "Si", "Si", "C", "C", "Sc", "Sc", "Sc", "Sc", "Sc", "Sc", "Sc", "Sc", "Sc", "C", "C", "C", "C", "C", "C", "Ru", "Ru", "Ru", "C", "C", "C", "C", "C", "C", "Sc", "Sc", "Sc", "Sc", "Sc", "Sc", "Sc", "Sc", "Sc", "C", "C", "C", "C", "C", "C", "Ru", "Ru", "Ru", "C", "C", "C", "C", "C", "C", "Sc", "Sc", "Sc", "Sc", "Sc", "Sc", "Sc", "Sc", "Sc", "C", "C", "C", "C", "C", "C", "Ru", "Ru", "Ru", "C", "C", "C", "C", "C", "C", "Sc", "Sc", "Sc"], "cartesian_positions_angstrom": [[-3.102, 7.468, -17.1], [-4.404, -1.374, -17.006], [-7.544, -0.266, -16.968], [-0.861, 3.448, -16.894], [-4.089, 4.596, -16.899], [-5.448, -4.32, -16.863], [-5.236, 6.608, -16.437], [-1.962, 5.474, -16.395], [-6.475, -2.312, -16.27], [-1.495, 1.577, -15.678], [-4.705, 2.82, -15.624], [-8.019, 3.849, -15.588], [-2.211, -0.412, -15.592], [-8.755, 1.822, -15.551], [-5.388, 0.698, -15.504], [-2.921, -2.398, -15.432], [-1.654, 6.484, -15.394], [-6.128, -1.31, -15.283], [-1.161, 2.597, -14.744], [-4.361, 3.786, -14.533], [-7.696, 4.76, -14.487], [-5.616, 5.741, -14.438], [-2.156, 4.595, -14.365], [-6.86, -3.184, -14.16], [-3.267, 1.822, -14.136], [-6.492, 2.764, -14.129], [-0.187, 0.557, -13.954], [-3.115, 7.578, -13.859], [-4.214, -1.103, -13.758], [-7.472, -0.033, -13.709], [-4.205, 4.411, -12.251], [-7.401, 4.709, -12.117], [-5.691, 6.684, -11.928], [-1.83, 5.565, -11.664], [-7.774, 2.136, -11.581], [-1.841, -0.98, -11.528], [-7.754, -4.256, -11.487], [-5.858, -1.012, -11.472], [-3.873, 2.003, -11.387], [-3.683, 6.822, -10.665], [-7.659, -6.523, -10.644], [-2.009, 3.361, -10.608], [-7.749, 0.045, -10.58], [-3.828, -0.128, -10.565], [-5.816, 3.11, -10.582], [-5.8, -3.125, -10.541], [-3.82, 6.668, -8.291], [-7.678, -6.633, -8.267], [-1.926, 3.352, -8.246], [-5.776, 3.301, -8.246], [-7.706, 0.016, -8.224], [-3.837, -0.032, -8.216], [-5.749, -3.32, -8.212], [-3.856, 4.444, -7.48], [-1.918, 1.12, -7.474], [-1.931, 7.799, -7.462], [-7.678, 4.442, -7.463], [-5.757, 1.098, -7.452], [-7.689, -2.215, -7.457], [-3.816, -2.239, -7.45], [-7.693, -2.221, -5.104], [-1.923, 7.773, -5.104], [-5.77, 1.11, -5.104], [-7.693, 4.442, -5.104], [-1.923, 1.11, -5.104], [-3.846, 4.442, -5.104], [-3.846, -2.221, -5.104], [-5.77, -1.11, -4.318], [-7.693, 2.221, -4.318], [-3.846, 2.221, -4.318], [-5.77, 5.552, -4.318], [-7.693, -4.442, -4.318], [-1.923, 5.552, -4.318], [-1.923, -1.11, -4.318], [-5.77, -1.11, -1.963], [-7.693, 2.221, -1.963], [-3.846, 2.221, -1.963], [-5.77, 5.552, -1.963], [-7.693, -4.442, -1.963], [-1.923, 5.552, -1.963], [-1.923, -1.11, -1.963], [-3.846, 0.0, -1.178], [-5.77, 3.331, -1.178], [-1.923, 3.331, -1.178], [-3.846, 6.662, -1.178], [-5.77, -3.331, -1.178], [-7.693, 0.0, -1.178], [-1.923, 9.993, -1.178], [-3.846, 0.0, 1.178], [-5.77, 3.331, 1.178], [-1.923, 3.331, 1.178], [-3.846, 6.662, 1.178], [-5.77, -3.331, 1.178], [-7.693, 0.0, 1.178], [-1.923, 9.993, 1.178], [-1.923, 1.11, 1.963], [-3.846, 4.442, 1.963], [-7.693, -2.221, 1.963], [-1.923, 7.773, 1.963], [-3.846, -2.221, 1.963], [-5.77, 1.11, 1.963], [-7.693, 4.442, 1.963], [-1.923, 1.11, 4.318], [-3.846, 4.442, 4.318], [-7.693, -2.221, 4.318], [-1.923, 7.773, 4.318], [-3.846, -2.221, 4.318], [-5.77, 1.11, 4.318], [-7.693, 4.442, 4.318], [-7.693, -4.442, 5.104], [-1.923, 5.552, 5.104], [-5.77, -1.11, 5.104], [-7.693, 2.221, 5.104], [-1.923, -1.11, 5.104], [-3.846, 2.221, 5.104], [-5.77, 5.552, 5.104], [-3.869, 2.229, 7.435], [-1.911, -1.089, 7.453], [-5.798, -1.095, 7.454], [-1.927, 5.549, 7.46], [-5.786, 5.537, 7.466], [-7.696, -4.462, 7.468], [-7.694, 2.213, 7.517], [-3.856, 0.012, 8.168], [-3.861, 6.675, 8.186], [-1.943, 3.314, 8.197], [-5.78, -3.314, 8.206], [-5.753, 3.323, 8.319], [-7.721, -0.022, 8.32], [-9.615, 3.328, 8.33], [-3.825, 0.023, 10.487], [-3.846, 6.71, 10.515], [-1.96, 3.242, 10.526], [-5.71, -3.359, 10.542], [-5.696, 3.236, 10.708], [-7.713, -0.083, 10.715], [-9.592, 3.358, 10.726], [-3.846, -2.141, 11.331], [-7.579, 4.444, 11.403], [-7.729, -2.448, 11.445], [-3.739, 4.533, 11.466], [-1.996, 1.082, 11.494], [-5.722, 0.954, 11.514], [-1.961, 7.768, 11.514], [-7.858, -2.843, 13.233], [-3.441, 4.886, 13.235], [-4.396, 6.906, 13.55], [-5.727, -1.966, 13.561], [-1.34, 5.793, 13.577], [-5.567, 3.985, 13.681], [-2.254, 2.946, 13.756], [-6.846, -4.852, 13.793], [-3.314, 0.139, 13.954], [-2.016, 8.96, 14.103], [-6.488, 1.207, 14.159], [-4.401, 2.06, 14.553], [-7.642, 3.124, 14.571], [-1.137, 0.916, 14.61], [-3.946, -1.794, 15.147], [-7.128, -0.7, 15.166], [-2.704, 7.079, 15.199], [-4.628, -3.819, 15.313], [-3.53, 5.083, 15.37], [-7.695, -2.726, 15.374], [-7.255, 4.168, 15.43], [-4.076, 3.058, 15.492], [-0.861, 1.958, 15.514], [-3.586, -0.803, 16.103], [-6.799, 0.284, 16.185], [-2.323, 8.056, 16.181], [-4.687, 1.182, 16.71], [-7.919, 2.298, 16.728], [-1.516, 0.075, 16.711], [-4.447, 7.156, 16.863], [-5.695, -1.722, 16.864], [-1.244, 6.005, 16.807], [-5.482, 4.195, 17.113], [-6.725, -4.689, 17.117], [-2.244, 3.106, 17.082], [-7.812, -2.662, 17.567], [-3.366, 5.113, 17.566], [-4.632, -3.782, 17.594], [-6.115, 2.328, 18.303], [-9.298, 3.432, 18.296], [-2.898, 1.225, 18.286], [-6.838, 0.322, 18.423], [-2.285, 8.069, 18.424], [-3.576, -0.804, 18.416], [-3.001, 6.075, 18.54], [-4.28, -2.805, 18.549], [-7.504, -1.685, 18.546], [-7.052, -5.572, 19.262], [-2.555, 2.204, 19.254], [-5.76, 3.306, 19.27], [-3.643, 4.214, 19.722], [-6.866, 5.306, 19.758], [-8.154, -3.548, 19.718], [-1.478, 0.149, 19.943], [-4.673, 1.249, 19.94], [-7.876, 2.406, 19.999], [-4.405, 7.206, 20.169], [-5.701, -1.667, 20.156], [-1.215, 6.107, 20.166], [-6.796, 0.343, 20.642], [-2.307, 8.108, 20.662], [-3.585, -0.783, 20.639], [-5.025, 5.311, 21.371], [-6.381, -3.552, 21.35], [-1.864, 4.231, 21.38], [-5.617, 3.293, 21.485], [-7.159, -5.506, 21.477], [-2.546, 2.228, 21.495], [-1.991, 9.1, 21.63], [-3.23, 0.198, 21.607], [-6.435, 1.322, 21.614], [-6.012, -2.574, 22.289], [-1.518, 5.213, 22.331], [-4.706, 6.299, 22.323], [-2.608, 7.233, 22.853], [-3.882, -1.674, 22.8], [-7.112, -0.534, 22.797]]}, "structure_relaxed_in_r2scan": {"lattice_angstrom": [[-1.923, 9.993, 0.0], [-7.693, -6.662, 0.0], [-3.672, -2.134, 40.108]], "species": ["Sc", "Sc", "Sc", "Sc", "Sc", "Sc", "C", "C", "C", "C", "C", "C", "Ru", "Ru", "Ru", "C", "C", "C", "C", "C", "C", "Sc", "Sc", "Sc", "Sc", "Sc", "Sc", "Sc", "Sc", "Sc", "Sc", "Sc", "Si", "Si", "Si", "Si", "Si", "Si", "Si", "Si", "Si", "Si", "Si", "Si", "Si", "Si", "Si", "Si", "Si", "Si", "Si", "Si", "Si", "Si", "Si", "Si", "Si", "Si", "Si", "Si", "Si", "Si", "Si", "Si", "Si", "Si", "Si", "Si", "Si", "Si", "Si", "Si", "Si", "Si", "Si", "Si", "Si", "Si", "Si", "Si", "Si", "Si", "Si", "Si", "Si", "Si", "Si", "Si", "Si", "Si", "Si", "Si", "Si", "Si", "Si", "Si", "Si", "Si", "Si", "Si", "Si", "Si", "Si", "Si", "Si", "Si", "Si", "Si", "Si", "Si", "Si", "Si", "Si", "Si", "Si", "Si", "Si", "Si", "Si", "Si", "Si", "Si", "Si", "Si", "Si", "Si", "Si", "Si", "Si", "Si", "Si", "Si", "Si", "Si", "Si", "Si", "Si", "Si", "Si", "Si", "Si", "Si", "Si", "Si", "C", "C", "Sc", "Sc", "Sc", "Sc", "Sc", "Sc", "Sc", "Sc", "Sc", "C", "C", "C", "C", "C", "C", "Ru", "Ru", "Ru", "C", "C", "C", "C", "C", "C", "Sc", "Sc", "Sc", "Sc", "Sc", "Sc", "Sc", "Sc", "Sc", "C", "C", "C", "C", "C", "C", "Ru", "Ru", "Ru", "C", "C", "C", "C", "C", "C", "Sc", "Sc", "Sc", "Sc", "Sc", "Sc", "Sc", "Sc", "Sc", "C", "C", "C", "C", "C", "C", "Ru", "Ru", "Ru", "C", "C", "C", "C", "C", "C", "Sc", "Sc", "Sc"], "cartesian_positions_angstrom": [[-3.18, 7.46, -17.111], [-4.449, -1.366, -17.045], [-7.607, -0.244, -17.004], [-0.917, 3.448, -16.905], [-4.145, 4.586, -16.939], [-5.51, -4.327, -16.874], [-5.288, 6.599, -16.463], [-2.023, 5.48, -16.414], [-6.524, -2.308, -16.316], [-1.599, 1.574, -15.691], [-4.759, 2.798, -15.645], [-8.078, 3.835, -15.613], [-2.332, -0.397, -15.563], [-8.827, 1.813, -15.518], [-5.415, 0.661, -15.5], [-3.021, -2.394, -15.454], [-1.698, 6.482, -15.416], [-6.197, -1.326, -15.329], [-1.237, 2.572, -14.767], [-4.414, 3.75, -14.54], [-7.759, 4.757, -14.505], [-5.653, 5.697, -14.475], [-2.247, 4.577, -14.399], [-6.919, -3.195, -14.171], [-3.367, 1.78, -14.094], [-6.556, 2.757, -14.186], [-0.247, 0.536, -13.938], [-3.206, 7.532, -13.854], [-4.256, -1.169, -13.759], [-7.534, -0.037, -13.725], [-4.242, 4.4, -12.274], [-7.449, 4.702, -12.165], [-5.717, 6.66, -11.955], [-1.87, 5.533, -11.703], [-7.754, 2.146, -11.571], [-1.882, -1.031, -11.529], [-7.782, -4.282, -11.474], [-5.903, -1.062, -11.507], [-3.898, 2.027, -11.345], [-3.746, 6.775, -10.635], [-7.682, -6.548, -10.649], [-2.025, 3.36, -10.603], [-7.79, 0.021, -10.61], [-3.867, -0.135, -10.6], [-5.846, 3.14, -10.534], [-5.803, -3.152, -10.532], [-3.832, 6.663, -8.267], [-7.684, -6.643, -8.278], [-1.926, 3.355, -8.25], [-5.774, 3.315, -8.217], [-7.719, 0.019, -8.244], [-3.849, -0.027, -8.247], [-5.749, -3.324, -8.205], [-3.849, 4.448, -7.463], [-1.925, 1.116, -7.487], [-1.936, 7.793, -7.462], [-7.69, 4.438, -7.454], [-5.769, 1.098, -7.461], [-7.692, -2.211, -7.464], [-3.824, -2.227, -7.447], [-7.693, -2.221, -5.104], [-1.923, 7.773, -5.104], [-5.77, 1.11, -5.104], [-7.693, 4.442, -5.104], [-1.923, 1.11, -5.104], [-3.846, 4.442, -5.104], [-3.846, -2.221, -5.104], [-5.77, -1.11, -4.318], [-7.693, 2.221, -4.318], [-3.846, 2.221, -4.318], [-5.77, 5.552, -4.318], [-7.693, -4.442, -4.318], [-1.923, 5.552, -4.318], [-1.923, -1.11, -4.318], [-5.77, -1.11, -1.963], [-7.693, 2.221, -1.963], [-3.846, 2.221, -1.963], [-5.77, 5.552, -1.963], [-7.693, -4.442, -1.963], [-1.923, 5.552, -1.963], [-1.923, -1.11, -1.963], [-3.846, 0.0, -1.178], [-5.77, 3.331, -1.178], [-1.923, 3.331, -1.178], [-3.846, 6.662, -1.178], [-5.77, -3.331, -1.178], [-7.693, 0.0, -1.178], [-1.923, 9.993, -1.178], [-3.846, 0.0, 1.178], [-5.77, 3.331, 1.178], [-1.923, 3.331, 1.178], [-3.846, 6.662, 1.178], [-5.77, -3.331, 1.178], [-7.693, 0.0, 1.178], [-1.923, 9.993, 1.178], [-1.923, 1.11, 1.963], [-3.846, 4.442, 1.963], [-7.693, -2.221, 1.963], [-1.923, 7.773, 1.963], [-3.846, -2.221, 1.963], [-5.77, 1.11, 1.963], [-7.693, 4.442, 1.963], [-1.923, 1.11, 4.318], [-3.846, 4.442, 4.318], [-7.693, -2.221, 4.318], [-1.923, 7.773, 4.318], [-3.846, -2.221, 4.318], [-5.77, 1.11, 4.318], [-7.693, 4.442, 4.318], [-7.693, -4.442, 5.104], [-1.923, 5.552, 5.104], [-5.77, -1.11, 5.104], [-7.693, 2.221, 5.104], [-1.923, -1.11, 5.104], [-3.846, 2.221, 5.104], [-5.77, 5.552, 5.104], [-3.872, 2.228, 7.436], [-1.912, -1.086, 7.448], [-5.796, -1.091, 7.45], [-1.93, 5.555, 7.461], [-5.784, 5.541, 7.473], [-7.694, -4.458, 7.467], [-7.699, 2.215, 7.512], [-3.855, 0.012, 8.171], [-3.858, 6.684, 8.196], [-1.944, 3.316, 8.19], [-5.778, -3.306, 8.206], [-5.758, 3.323, 8.317], [-7.717, -0.02, 8.31], [-9.62, 3.33, 8.323], [-3.836, 0.021, 10.493], [-3.817, 6.715, 10.531], [-1.952, 3.227, 10.527], [-5.703, -3.356, 10.543], [-5.702, 3.253, 10.71], [-7.699, -0.094, 10.705], [-9.591, 3.35, 10.713], [-3.826, -2.14, 11.348], [-7.599, 4.452, 11.425], [-7.723, -2.444, 11.442], [-3.724, 4.538, 11.463], [-1.986, 1.06, 11.5], [-5.72, 0.961, 11.529], [-1.915, 7.772, 11.539], [-7.834, -2.833, 13.244], [-3.429, 4.879, 13.25], [-4.351, 6.9, 13.556], [-5.681, -1.999, 13.546], [-1.303, 5.776, 13.646], [-5.592, 4.028, 13.662], [-2.247, 2.971, 13.688], [-6.805, -4.83, 13.813], [-3.298, 0.13, 14.014], [-1.898, 8.935, 14.154], [-6.412, 1.202, 14.206], [-4.36, 2.077, 14.58], [-7.502, 3.085, 14.647], [-0.97, 0.854, 14.621], [-3.936, -1.786, 15.158], [-7.141, -0.687, 15.219], [-2.678, 7.082, 15.232], [-4.587, -3.836, 15.31], [-3.528, 5.065, 15.386], [-7.712, -2.751, 15.38], [-7.24, 4.172, 15.502], [-4.046, 3.066, 15.501], [-0.898, 1.946, 15.488], [-3.568, -0.814, 16.136], [-6.762, 0.262, 16.228], [-2.291, 8.04, 16.231], [-4.647, 1.174, 16.739], [-7.892, 2.277, 16.792], [-1.5, 0.062, 16.711], [-4.445, 7.14, 16.861], [-5.67, -1.769, 16.847], [-1.221, 6.035, 16.867], [-5.456, 4.187, 17.142], [-6.693, -4.706, 17.129], [-2.209, 3.092, 17.091], [-7.802, -2.675, 17.572], [-3.351, 5.099, 17.583], [-4.61, -3.808, 17.643], [-6.067, 2.312, 18.325], [-9.326, 3.442, 18.311], [-2.884, 1.232, 18.302], [-6.629, 0.246, 18.434], [-2.443, 8.123, 18.446], [-3.579, -0.811, 18.434], [-3.0, 6.079, 18.544], [-4.28, -2.823, 18.582], [-7.456, -1.699, 18.538], [-7.047, -5.586, 19.289], [-2.533, 2.2, 19.272], [-5.745, 3.292, 19.302], [-3.617, 4.206, 19.731], [-6.858, 5.279, 19.778], [-8.136, -3.552, 19.718], [-1.475, 0.148, 19.962], [-4.636, 1.253, 19.974], [-7.867, 2.365, 19.976], [-4.402, 7.189, 20.193], [-5.673, -1.696, 20.185], [-1.184, 6.111, 20.152], [-6.763, 0.325, 20.634], [-2.302, 8.101, 20.657], [-3.575, -0.797, 20.655], [-5.012, 5.302, 21.382], [-6.366, -3.562, 21.358], [-1.837, 4.23, 21.364], [-5.584, 3.271, 21.485], [-7.19, -5.51, 21.471], [-2.503, 2.209, 21.503], [-1.976, 9.092, 21.621], [-3.226, 0.175, 21.626], [-6.422, 1.308, 21.609], [-5.989, -2.583, 22.291], [-1.49, 5.213, 22.305], [-4.702, 6.297, 22.326], [-2.582, 7.219, 22.838], [-3.879, -1.705, 22.83], [-7.087, -0.55, 22.806]]}}], "notes_on_the_results": {"notes": ["the search could add or remove atoms at the chemical potentials given, as if from a reservoir, and the interface energy includes what that gained; had the two crystals been their only source, with pure elements left over, the same cells would give 1.52 J/m², or less if those elements reacted in turn"]}, "run_times": ["structure search with the learned potential PET-MAD, 7 runs (142 to 234 atoms): 781 to 1,762 s each on 16 vCPUs (AMD EPYC, Intel Xeon).", "r²SCAN relaxation in our DFT code, 2 runs (204 to 221 atoms): 140 to 424 s each on 16 vCPUs (AMD EPYC).", "r²SCAN single point in our DFT code (204 atoms): 704 s on 16 vCPUs (AMD EPYC).", "r²SCAN single point in our DFT code (221 atoms): 184 s on 60 vCPUs (Intel Xeon)."]}